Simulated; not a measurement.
{"series": "H₂O splitting across the bonds of amorphous GeSe₂", "what_changes": "the bond", "about": "These values are gathered from the members' own records, and the series may have further members that aren't given here. A pair of members is compared in the methods that have both. The methods disagree on it if two put it in opposite orders, each by more than any stated margin, and it's otherwise too close to tell if one is within that margin. Signs are counted likewise. A percentage is null where the mean size is within the margin. Agreement between methods doesn't show that they're right.", "quantities": [{"quantity": "the lowest top over the free gas, in eV", "methods_and_checks": ["Plane-wave PAW DFT in VASP 6.6.1, at Γ, in periodic amorphous cells with no surface, which a learned potential quenched or annealed and DFT relaxed. The learned potential PET-MAD searched the bonds, and r²SCAN+rVV10 repeated a few. The other methods are single points at its structures. A molecule H–Y splits across a bond M–X, to give M–Y and X–H. It reacts, with no second one to help it, and energies have no zero-point term. A top is a path's highest saddle, and its barrier counts from the lowest minimum found before it, inside the film. A lowest value is among the few bonds that DFT repeated, and a typical one is a mean over about three near the potential's median. Energies over the free gas include the strain of making room in a cell of fixed volume, which a surface would spare, and which can outweigh the bonds' own energies in a dense film or for a large molecule. At a metal, Y usually ends among several cations, of which M is only one and needn't be the nearest, so a film's different bonds can give much the same products. In a silicate X may have no second Si, so that the reaction there cuts no bridge between two Si. These reactions missed our thin check against measurements: the lowest energies of reaction were about 1.1 eV (530%) too low, the measured ones lay between our lowest and typical ones, and one of three orders was wrong. In small molecules all four functionals put such tops about 0.2 eV (15%) under CCSD(T)'s, so their agreement doesn't bound the error. A typical value is also unsure by about 0.2 eV (11 to 27%), from the choice of bonds. In films with a metal, a harder search moved values by up to 0.4 eV (about half their size), and a large molecule's typical ones by far more."], "members": [{"member": "Ge–Se", "r²SCAN+rVV10": 0.22, "r²SCAN": 0.41, "rev-vdW-DF2": 0.2, "PBE0-D3(BJ)": 0.4}, {"member": "Se–Se", "r²SCAN+rVV10": 1.27, "r²SCAN": 1.47, "rev-vdW-DF2": 1.31, "PBE0-D3(BJ)": 1.35}], "agreement": {"margin": 0.1, "all methods": {"on_each_member's_sign": {"agree": 2, "disagree": 0}, "on_each_pair's_order": {"agree": 1, "disagree": 0}}, "r²SCAN against r²SCAN+rVV10": {"on_each_member's_sign": {"agree": 2, "disagree": 0}, "on_each_pair's_order": {"agree": 1, "disagree": 0}, "mean_difference": 0.195, "mean_absolute_difference_as_percent_of_the_mean_size": 26.2, "mean_absolute_difference_in_changes_between_members_as_percent_of_their_mean_size": 1.0}, "rev-vdW-DF2 against r²SCAN+rVV10": {"on_each_member's_sign": {"agree": 2, "disagree": 0}, "on_each_pair's_order": {"agree": 1, "disagree": 0}, "mean_difference": 0.01, "mean_absolute_difference_as_percent_of_the_mean_size": 4.0, "mean_absolute_difference_in_changes_between_members_as_percent_of_their_mean_size": 5.7}, "PBE0-D3(BJ) against r²SCAN+rVV10": {"on_each_member's_sign": {"agree": 2, "disagree": 0}, "on_each_pair's_order": {"agree": 1, "disagree": 0}, "mean_difference": 0.13, "mean_absolute_difference_as_percent_of_the_mean_size": 17.4, "mean_absolute_difference_in_changes_between_members_as_percent_of_their_mean_size": 9.5}}}, {"quantity": "the barrier at the bond with the lowest top, in eV", "methods_and_checks": ["Plane-wave PAW DFT in VASP 6.6.1, at Γ, in periodic amorphous cells with no surface, which a learned potential quenched or annealed and DFT relaxed. The learned potential PET-MAD searched the bonds, and r²SCAN+rVV10 repeated a few. The other methods are single points at its structures. A molecule H–Y splits across a bond M–X, to give M–Y and X–H. It reacts, with no second one to help it, and energies have no zero-point term. A top is a path's highest saddle, and its barrier counts from the lowest minimum found before it, inside the film. A lowest value is among the few bonds that DFT repeated, and a typical one is a mean over about three near the potential's median. Energies over the free gas include the strain of making room in a cell of fixed volume, which a surface would spare, and which can outweigh the bonds' own energies in a dense film or for a large molecule. At a metal, Y usually ends among several cations, of which M is only one and needn't be the nearest, so a film's different bonds can give much the same products. In a silicate X may have no second Si, so that the reaction there cuts no bridge between two Si. These reactions missed our thin check against measurements: the lowest energies of reaction were about 1.1 eV (530%) too low, the measured ones lay between our lowest and typical ones, and one of three orders was wrong. In small molecules all four functionals put such tops about 0.2 eV (15%) under CCSD(T)'s, so their agreement doesn't bound the error. A typical value is also unsure by about 0.2 eV (11 to 27%), from the choice of bonds. In films with a metal, a harder search moved values by up to 0.4 eV (about half their size), and a large molecule's typical ones by far more."], "members": [{"member": "Ge–Se", "r²SCAN+rVV10": 0.68, "r²SCAN": 0.67, "rev-vdW-DF2": 0.56, "PBE0-D3(BJ)": 0.8}, {"member": "Se–Se", "r²SCAN+rVV10": 1.28, "r²SCAN": 1.29, "rev-vdW-DF2": 1.28, "PBE0-D3(BJ)": 1.31}], "agreement": {"margin": 0.1, "all methods": {"on_each_member's_sign": {"agree": 2, "disagree": 0}, "on_each_pair's_order": {"agree": 1, "disagree": 0}}, "r²SCAN against r²SCAN+rVV10": {"on_each_member's_sign": {"agree": 2, "disagree": 0}, "on_each_pair's_order": {"agree": 1, "disagree": 0}, "mean_difference": 0.0, "mean_absolute_difference_as_percent_of_the_mean_size": 1.0, "mean_absolute_difference_in_changes_between_members_as_percent_of_their_mean_size": 3.3}, "rev-vdW-DF2 against r²SCAN+rVV10": {"on_each_member's_sign": {"agree": 2, "disagree": 0}, "on_each_pair's_order": {"agree": 1, "disagree": 0}, "mean_difference": -0.06, "mean_absolute_difference_as_percent_of_the_mean_size": 6.1, "mean_absolute_difference_in_changes_between_members_as_percent_of_their_mean_size": 20.0}, "PBE0-D3(BJ) against r²SCAN+rVV10": {"on_each_member's_sign": {"agree": 2, "disagree": 0}, "on_each_pair's_order": {"agree": 1, "disagree": 0}, "mean_difference": 0.075, "mean_absolute_difference_as_percent_of_the_mean_size": 7.7, "mean_absolute_difference_in_changes_between_members_as_percent_of_their_mean_size": 15.0}}}, {"quantity": "the lowest energy of reaction, in eV", "methods_and_checks": ["Plane-wave PAW DFT in VASP 6.6.1, at Γ, in periodic amorphous cells with no surface, which a learned potential quenched or annealed and DFT relaxed. The learned potential PET-MAD searched the bonds, and r²SCAN+rVV10 repeated a few. The other methods are single points at its structures. A molecule H–Y splits across a bond M–X, to give M–Y and X–H. It reacts, with no second one to help it, and energies have no zero-point term. A top is a path's highest saddle, and its barrier counts from the lowest minimum found before it, inside the film. A lowest value is among the few bonds that DFT repeated, and a typical one is a mean over about three near the potential's median. Energies over the free gas include the strain of making room in a cell of fixed volume, which a surface would spare, and which can outweigh the bonds' own energies in a dense film or for a large molecule. At a metal, Y usually ends among several cations, of which M is only one and needn't be the nearest, so a film's different bonds can give much the same products. In a silicate X may have no second Si, so that the reaction there cuts no bridge between two Si. These reactions missed our thin check against measurements: the lowest energies of reaction were about 1.1 eV (530%) too low, the measured ones lay between our lowest and typical ones, and one of three orders was wrong. In small molecules all four functionals put such tops about 0.2 eV (15%) under CCSD(T)'s, so their agreement doesn't bound the error. A typical value is also unsure by about 0.2 eV (11 to 27%), from the choice of bonds. In films with a metal, a harder search moved values by up to 0.4 eV (about half their size), and a large molecule's typical ones by far more."], "members": [{"member": "Ge–Se", "r²SCAN+rVV10": -0.27, "r²SCAN": -0.1, "rev-vdW-DF2": -0.16, "PBE0-D3(BJ)": -0.2}, {"member": "Se–Se", "note": "A rearrangement of the film's own is taken out of it. M and X stay bonded.", "r²SCAN+rVV10": 0.78, "r²SCAN": 0.98, "rev-vdW-DF2": 0.78, "PBE0-D3(BJ)": 0.86}], "agreement": {"margin": 0.1, "all methods": {"on_each_member's_sign": {"agree": 1, "disagree": 0, "too_close_to_tell": 1}, "on_each_pair's_order": {"agree": 1, "disagree": 0}}, "r²SCAN against r²SCAN+rVV10": {"on_each_member's_sign": {"agree": 1, "disagree": 0, "too_close_to_tell": 1}, "on_each_pair's_order": {"agree": 1, "disagree": 0}, "mean_difference": 0.185, "mean_absolute_difference_as_percent_of_the_mean_size": 35.2, "mean_absolute_difference_in_changes_between_members_as_percent_of_their_mean_size": 2.9}, "rev-vdW-DF2 against r²SCAN+rVV10": {"on_each_member's_sign": {"agree": 2, "disagree": 0}, "on_each_pair's_order": {"agree": 1, "disagree": 0}, "mean_difference": 0.055, "mean_absolute_difference_as_percent_of_the_mean_size": 10.5, "mean_absolute_difference_in_changes_between_members_as_percent_of_their_mean_size": 10.5}, "PBE0-D3(BJ) against r²SCAN+rVV10": {"on_each_member's_sign": {"agree": 2, "disagree": 0}, "on_each_pair's_order": {"agree": 1, "disagree": 0}, "mean_difference": 0.075, "mean_absolute_difference_as_percent_of_the_mean_size": 14.3, "mean_absolute_difference_in_changes_between_members_as_percent_of_their_mean_size": 1.0}}}, {"quantity": "a typical top over the free gas, in eV", "methods_and_checks": ["Plane-wave PAW DFT in VASP 6.6.1, at Γ, in periodic amorphous cells with no surface, which a learned potential quenched or annealed and DFT relaxed. The learned potential PET-MAD searched the bonds, and r²SCAN+rVV10 repeated a few. The other methods are single points at its structures. A molecule H–Y splits across a bond M–X, to give M–Y and X–H. It reacts, with no second one to help it, and energies have no zero-point term. A top is a path's highest saddle, and its barrier counts from the lowest minimum found before it, inside the film. A lowest value is among the few bonds that DFT repeated, and a typical one is a mean over about three near the potential's median. Energies over the free gas include the strain of making room in a cell of fixed volume, which a surface would spare, and which can outweigh the bonds' own energies in a dense film or for a large molecule. At a metal, Y usually ends among several cations, of which M is only one and needn't be the nearest, so a film's different bonds can give much the same products. In a silicate X may have no second Si, so that the reaction there cuts no bridge between two Si. These reactions missed our thin check against measurements: the lowest energies of reaction were about 1.1 eV (530%) too low, the measured ones lay between our lowest and typical ones, and one of three orders was wrong. In small molecules all four functionals put such tops about 0.2 eV (15%) under CCSD(T)'s, so their agreement doesn't bound the error. A typical value is also unsure by about 0.2 eV (11 to 27%), from the choice of bonds. In films with a metal, a harder search moved values by up to 0.4 eV (about half their size), and a large molecule's typical ones by far more."], "members": [{"member": "Ge–Se", "note": "It's over 3 bonds. A doubt at one of them: The path's stretches weren't all joined by saddles' own descents, so it may have a further hump.", "r²SCAN+rVV10": 0.94, "r²SCAN": 1.14, "rev-vdW-DF2": 0.92, "PBE0-D3(BJ)": 1.05}, {"member": "Se–Se", "note": "It's over 3 bonds. The potential found a path of this reaction's own at only 18 of 30 random bonds. A doubt at one of them: The path's stretches weren't all joined by saddles' own descents, so it may have a further hump.", "r²SCAN+rVV10": 2.09, "r²SCAN": 2.29, "rev-vdW-DF2": 1.78, "PBE0-D3(BJ)": 2.29}], "agreement": {"margin": 0.1, "all methods": {"on_each_member's_sign": {"agree": 2, "disagree": 0}, "on_each_pair's_order": {"agree": 1, "disagree": 0}}, "r²SCAN against r²SCAN+rVV10": {"on_each_member's_sign": {"agree": 2, "disagree": 0}, "on_each_pair's_order": {"agree": 1, "disagree": 0}, "mean_difference": 0.2, "mean_absolute_difference_as_percent_of_the_mean_size": 13.2, "mean_absolute_difference_in_changes_between_members_as_percent_of_their_mean_size": 0.0}, "rev-vdW-DF2 against r²SCAN+rVV10": {"on_each_member's_sign": {"agree": 2, "disagree": 0}, "on_each_pair's_order": {"agree": 1, "disagree": 0}, "mean_difference": -0.165, "mean_absolute_difference_as_percent_of_the_mean_size": 10.9, "mean_absolute_difference_in_changes_between_members_as_percent_of_their_mean_size": 25.2}, "PBE0-D3(BJ) against r²SCAN+rVV10": {"on_each_member's_sign": {"agree": 2, "disagree": 0}, "on_each_pair's_order": {"agree": 1, "disagree": 0}, "mean_difference": 0.155, "mean_absolute_difference_as_percent_of_the_mean_size": 10.2, "mean_absolute_difference_in_changes_between_members_as_percent_of_their_mean_size": 7.8}}}, {"quantity": "a typical barrier, in eV", "methods_and_checks": ["Plane-wave PAW DFT in VASP 6.6.1, at Γ, in periodic amorphous cells with no surface, which a learned potential quenched or annealed and DFT relaxed. The learned potential PET-MAD searched the bonds, and r²SCAN+rVV10 repeated a few. The other methods are single points at its structures. A molecule H–Y splits across a bond M–X, to give M–Y and X–H. It reacts, with no second one to help it, and energies have no zero-point term. A top is a path's highest saddle, and its barrier counts from the lowest minimum found before it, inside the film. A lowest value is among the few bonds that DFT repeated, and a typical one is a mean over about three near the potential's median. Energies over the free gas include the strain of making room in a cell of fixed volume, which a surface would spare, and which can outweigh the bonds' own energies in a dense film or for a large molecule. At a metal, Y usually ends among several cations, of which M is only one and needn't be the nearest, so a film's different bonds can give much the same products. In a silicate X may have no second Si, so that the reaction there cuts no bridge between two Si. These reactions missed our thin check against measurements: the lowest energies of reaction were about 1.1 eV (530%) too low, the measured ones lay between our lowest and typical ones, and one of three orders was wrong. In small molecules all four functionals put such tops about 0.2 eV (15%) under CCSD(T)'s, so their agreement doesn't bound the error. A typical value is also unsure by about 0.2 eV (11 to 27%), from the choice of bonds. In films with a metal, a harder search moved values by up to 0.4 eV (about half their size), and a large molecule's typical ones by far more."], "members": [{"member": "Ge–Se", "note": "It's over 3 bonds. A doubt at one of them: The path's stretches weren't all joined by saddles' own descents, so it may have a further hump.", "r²SCAN+rVV10": 1.35, "r²SCAN": 1.39, "rev-vdW-DF2": 1.3, "PBE0-D3(BJ)": 1.43}, {"member": "Se–Se", "note": "It's over 3 bonds. The potential found a path of this reaction's own at only 18 of 30 random bonds. A doubt at one of them: The path's stretches weren't all joined by saddles' own descents, so it may have a further hump.", "r²SCAN+rVV10": 2.56, "r²SCAN": 2.59, "rev-vdW-DF2": 2.22, "PBE0-D3(BJ)": 2.71}], "agreement": {"margin": 0.1, "all methods": {"on_each_member's_sign": {"agree": 2, "disagree": 0}, "on_each_pair's_order": {"agree": 1, "disagree": 0}}, "r²SCAN against r²SCAN+rVV10": {"on_each_member's_sign": {"agree": 2, "disagree": 0}, "on_each_pair's_order": {"agree": 1, "disagree": 0}, "mean_difference": 0.035, "mean_absolute_difference_as_percent_of_the_mean_size": 1.8, "mean_absolute_difference_in_changes_between_members_as_percent_of_their_mean_size": 0.8}, "rev-vdW-DF2 against r²SCAN+rVV10": {"on_each_member's_sign": {"agree": 2, "disagree": 0}, "on_each_pair's_order": {"agree": 1, "disagree": 0}, "mean_difference": -0.195, "mean_absolute_difference_as_percent_of_the_mean_size": 10.0, "mean_absolute_difference_in_changes_between_members_as_percent_of_their_mean_size": 24.0}, "PBE0-D3(BJ) against r²SCAN+rVV10": {"on_each_member's_sign": {"agree": 2, "disagree": 0}, "on_each_pair's_order": {"agree": 1, "disagree": 0}, "mean_difference": 0.115, "mean_absolute_difference_as_percent_of_the_mean_size": 5.9, "mean_absolute_difference_in_changes_between_members_as_percent_of_their_mean_size": 5.8}}}, {"quantity": "a typical energy of reaction, in eV", "methods_and_checks": ["Plane-wave PAW DFT in VASP 6.6.1, at Γ, in periodic amorphous cells with no surface, which a learned potential quenched or annealed and DFT relaxed. The learned potential PET-MAD searched the bonds, and r²SCAN+rVV10 repeated a few. The other methods are single points at its structures. A molecule H–Y splits across a bond M–X, to give M–Y and X–H. It reacts, with no second one to help it, and energies have no zero-point term. A top is a path's highest saddle, and its barrier counts from the lowest minimum found before it, inside the film. A lowest value is among the few bonds that DFT repeated, and a typical one is a mean over about three near the potential's median. Energies over the free gas include the strain of making room in a cell of fixed volume, which a surface would spare, and which can outweigh the bonds' own energies in a dense film or for a large molecule. At a metal, Y usually ends among several cations, of which M is only one and needn't be the nearest, so a film's different bonds can give much the same products. In a silicate X may have no second Si, so that the reaction there cuts no bridge between two Si. These reactions missed our thin check against measurements: the lowest energies of reaction were about 1.1 eV (530%) too low, the measured ones lay between our lowest and typical ones, and one of three orders was wrong. In small molecules all four functionals put such tops about 0.2 eV (15%) under CCSD(T)'s, so their agreement doesn't bound the error. A typical value is also unsure by about 0.2 eV (11 to 27%), from the choice of bonds. In films with a metal, a harder search moved values by up to 0.4 eV (about half their size), and a large molecule's typical ones by far more."], "members": [{"member": "Ge–Se", "note": "It's over 3 bonds.", "r²SCAN+rVV10": 0.38, "r²SCAN": 0.57, "rev-vdW-DF2": 0.41, "PBE0-D3(BJ)": 0.5}, {"member": "Se–Se", "note": "It's over 3 bonds. The potential found a path of this reaction's own at only 18 of 30 random bonds.", "r²SCAN+rVV10": 1.09, "r²SCAN": 1.27, "rev-vdW-DF2": 1.06, "PBE0-D3(BJ)": 1.18}], "agreement": {"margin": 0.1, "all methods": {"on_each_member's_sign": {"agree": 2, "disagree": 0}, "on_each_pair's_order": {"agree": 1, "disagree": 0}}, "r²SCAN against r²SCAN+rVV10": {"on_each_member's_sign": {"agree": 2, "disagree": 0}, "on_each_pair's_order": {"agree": 1, "disagree": 0}, "mean_difference": 0.185, "mean_absolute_difference_as_percent_of_the_mean_size": 25.2, "mean_absolute_difference_in_changes_between_members_as_percent_of_their_mean_size": 1.4}, "rev-vdW-DF2 against r²SCAN+rVV10": {"on_each_member's_sign": {"agree": 2, "disagree": 0}, "on_each_pair's_order": {"agree": 1, "disagree": 0}, "mean_difference": 0.0, "mean_absolute_difference_as_percent_of_the_mean_size": 4.1, "mean_absolute_difference_in_changes_between_members_as_percent_of_their_mean_size": 8.5}, "PBE0-D3(BJ) against r²SCAN+rVV10": {"on_each_member's_sign": {"agree": 2, "disagree": 0}, "on_each_pair's_order": {"agree": 1, "disagree": 0}, "mean_difference": 0.105, "mean_absolute_difference_as_percent_of_the_mean_size": 14.3, "mean_absolute_difference_in_changes_between_members_as_percent_of_their_mean_size": 4.2}}}]}